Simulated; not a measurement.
{"formula": "CoMnO3", "space_group": "C2/m", "property": "band gap", "method": {"name": "HSE06, without phonons or spin–orbit coupling", "program": "dft", "known_error": "In our tests on 44 magnetic insulators of 3d metals, HSE06 missed the measured gap, mostly an edge of absorption, by 0.7 eV on average, and was usually too wide."}, "notes": ["The least direct gap is taken within one spin.", "HSE06's band edges were sought on its k-mesh, at points where the ground state's bands lie at or near their edges, and where its own levels pointed to a narrower gap. So a place that symmetry doesn't fix is usually taken from those bands, and is only rough.", "Coordinates of k are in the reciprocal axes of the conventional cell.", "The remaining notes are on the crystal's structure and ground state.", "r²SCAN+U can choose the wrong magnetic order, or give one to a crystal that really has none."], "caution": "The crystal's structure or ground state is in some doubt; see the notes after the results.", "structure": {"cell": {"a": 10.761, "b": 2.902, "c": 6.707, "beta": 106.61}, "sites": [["Co", "4i", 0.1366, 0, 0.3484], ["Mn", "4i", 0.3437, 0, 0.1756], ["O", "4i", 0.0444, 0, 0.8037], ["O", "4i", 0.2901, 0, 0.87], ["O", "4i", 0.3426, 0, 0.4447]], "relaxed_in": "r²SCAN+U (U = 2.3 eV on Co and 1.7 eV on Mn)", "starting_structure": "a calculated one from the Materials Project"}, "values": {"band_gap_eV": 1.89, "gap_type": "indirect", "valence_top_at": "near k = (0.99, 0.42, −0.5)", "conduction_bottom_at": "near k = (1, 0.31, −0.03)", "least_direct_gap_eV": 2.06, "least_direct_gap_at": "near k = (0.9, 0.37, 0.13)", "sizes_of_the_largest_moments_within_atomic_spheres_μB": {"Mn": 2.53, "Co": 2.52}}, "ground_state": {"method": "r²SCAN+U", "program": "dft", "energy_above_hull_meV_per_atom": 85, "band_gap_eV": 1.13, "magnetic_order": "ferrimagnetic"}, "notes_on_the_results": {"notes": ["Both edges belong to the spin of the negative moments.", "The remaining notes are on the crystal's structure and ground state.", "The crystal's relaxation began in space group P-1 with 10 atoms in the primitive cell, and ended within 0.03 Å of the higher symmetry of space group C2/m.", "The crystal lies 85 meV per atom above another structure of this formula, one from the Materials Project in space group R-3."]}, "run_times": {"this_property": ["HSE06 single point with band energies (10 atoms, 84 k-points, bands at 13 k-points, spin-polarised): 24 s on 16 vCPUs (AMD EPYC)."]}}